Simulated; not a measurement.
{"formula": "Ba2Ni2Zn7", "space_group": "P-1", "property": "plasma frequency and Fermi velocity", "method": {"name": "r²SCAN", "program": "The DFT code and BoltzTraP2 26.3.1", "known_error": "In our tests on 28 metals, its plasma frequencies missed the measured ones by 13% in the median and were mostly too high, most of all in the magnets Fe and FeSn, at 1.7 and 2.6 times the measured."}, "notes": ["BoltzTraP2 interpolated the bands from 10922 irreducible k-points. The sums over the Fermi surface are at 300 K, without spin–orbit coupling. The plasma frequency is Drude's, unscreened. All electrons are taken to have one mean free path λ, which isn't calculated. Correlations that make electrons heavier are left out."], "structure": {"cell": {"a": 4.856, "b": 6.79, "c": 7.048, "alpha": 103.46, "beta": 92.44, "gamma": 90.34}, "sites": [["Ba", "2i", 0.496, 0.6748, 0.7941], ["Ni", "2i", 0.1152, 0.9714, 0.3363], ["Zn", "1a", 0, 0, 0], ["Zn", "2i", 0.0044, 0.3158, 0.5191], ["Zn", "2i", 0.0123, 0.6642, 0.12], ["Zn", "2i", 0.3966, 0.1131, 0.6536]], "relaxed_in": "r²SCAN", "starting_structure": "a calculated one from the Alexandria database"}, "values": {"plasma_frequency_eV": 3.0, "rms_fermi_velocity_1e5_m_per_s": 4.03, "resistivity_times_mean_free_path_1e-16_ohm_m2": 23.8, "lowest_plasma_frequency_eV": 2.05, "highest_plasma_frequency_eV": 3.47, "resistivity_times_mean_free_path_along_best_axis_1e-16_ohm_m2": 18.1, "resistivity_times_mean_free_path_along_worst_axis_1e-16_ohm_m2": 43.6}, "ground_state": {"method": "r²SCAN", "program": "dft", "energy_above_hull_meV_per_atom": 66, "magnetic_order": "none"}, "notes_on_the_results": {"notes": ["The plasma frequency is 3.47 eV at 12° from c, 3.26 at 24° from the normal to the ac plane and 2.05 at 20° from a, with a root mean square of 3.00. On their own k-mesh, these sums have 0.43 states per eV and atom at the Fermi level.", "The resistivity times λ is 18.1 × 10⁻¹⁶ Ω m² at 17° from [01−1], 20.9 at 13° from [111] and 43.6 at 25° from a, with a harmonic mean of 23.8."]}, "run_times": {"this_property": ["r²SCAN single point with band energies, 16 runs (11 atoms, 192 k-points): from 15 s (bands at 176 k-points) to 77 s (bands at 1,821 k-points) on 16 vCPUs, summing to 12 min.", "BoltzTraP2, band interpolation and Boltzmann transport, 3 runs (11 atoms, 6 bands): from 3 s (176 irreducible k-points) to 9 s (1,332 irreducible k-points) on 4 vCPUs (AMD EPYC), summing to 15 s.", "BoltzTraP2, band interpolation and Boltzmann transport, 2 runs (11 atoms, 6 bands): 41 s (3,782 irreducible k-points) and 4.8 min (10,922 irreducible k-points) on 32 vCPUs (AMD EPYC).", "Together these used 6.1 vCPU-hours."]}}